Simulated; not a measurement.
{"formula": "Y6O5F8", "space_group": "P2_12_12", "property": "orbital make-up of the electronic states", "method": {"name": "r²SCAN, with Löwdin's projections of the states", "program": "our DFT code", "known_error": "In our tests on 61 crystals, our DFT code and VASP agreed within 0.05 eV on a centre and 1 point on a share nine times in ten, but another choice of orbitals often changes a share by 10 to 60% of itself, and typically moves a centre by 0.1 eV, or by 0.3 for an early metal's d and 0.7 for a metal's p."}, "notes": ["Our DFT code projects the states on free atoms' orbitals, made orthogonal by Löwdin's method, and our own script averages over energy, so counts and shares are approximate.", "A shell's centre is the mean energy of the middle 80% of its filled states, over all its element's atoms, and its marks are the means around their 10% and 90% points. Its count includes its share of the bonds, so a formally empty shell has one too.", "What a shell has below the lowest energy that is counted, as in the 2s bands of N, O and F, is left out, so its count can be short.", "Energies are from the valence-band top, and states are counted down to −12 eV. A shell may have gaps between its marks, so its centre is a mean and needn't be a level. Weight in a distant band can pull a mark far out, and the centre too.", "The shares of the highest filled and the lowest empty state are means over any states that are degenerate with them. Those within 0.3 eV can differ, since a flatter band nearby can outweigh that state.", "The rest of the states lies in shells that aren't named, such as most elements' outer s, or in no orbital, as between the atoms. At the lowest empty state it is so large that the named shells are a poor description. Most metals' empty p shells aren't projected on, so their neighbours' counts and shares take in part of that weight.", "The d shell of Y is wide enough to take in part of the neighbours' states, so its weight in the filled states can be too high.", "The remaining notes are on the crystal's structure and ground state.", "The gap in r²SCAN is typically 20 to 30% too narrow, by our tests."], "structure": {"cell": {"a": 5.533, "b": 33.085, "c": 5.429}, "sites": [["Y", "2a", 0, 0, 0.2054], ["Y", "2b", 0, 0.5, 0.2163], ["Y", "4c", 0.0077, 0.1643, 0.2095], ["Y", "4c", 0.0191, 0.9176, 0.7886], ["Y", "4c", 0.0236, 0.5827, 0.8018], ["Y", "4c", 0.0419, 0.7494, 0.776], ["Y", "4c", 0.0337, 0.3348, 0.2131], ["O", "4c", 0.228, 0.0421, 0.9817], ["O", "4c", 0.2277, 0.4582, 0.9926], ["O", "4c", 0.2375, 0.2896, 0.9622], ["O", "4c", 0.2426, 0.6277, 0.0338], ["O", "4c", 0.2428, 0.8747, 0.0203], ["F", "4c", 0.0837, 0.2498, 0.3866], ["F", "4c", 0.1074, 0.8149, 0.5914], ["F", "4c", 0.1247, 0.6858, 0.5943], ["F", "4c", 0.1408, 0.1117, 0.4417], ["F", "4c", 0.1487, 0.386, 0.4628], ["F", "4c", 0.1748, 0.9626, 0.5155], ["F", "4c", 0.174, 0.5375, 0.5256], ["F", "4c", 0.2373, 0.2085, 0.9521]], "relaxed_in": "r²SCAN", "starting_structure": "a calculated one from the Materials Project"}, "values": {"filled_shells": {"Y 4d": {"electrons_per_atom": 1.1, "centre_eV": -2.98, "lower_mark_eV": -5.4, "upper_mark_eV": -1.0}, "O 2p": {"electrons_per_atom": 4.9, "centre_eV": -1.42, "lower_mark_eV": -2.6, "upper_mark_eV": -0.4}, "F 2p": {"electrons_per_atom": 5.6, "centre_eV": -4.13, "lower_mark_eV": -5.5, "upper_mark_eV": -2.8}}, "shares_within_0.3_eV_of_the_valence_band_top_percent": {"O 2p": 90, "Y 4d": 5, "F 2p": 2, "the rest": 3}, "shares_within_0.3_eV_of_the_conduction_band_bottom_percent": {"Y 4d": 83, "F 2p": 4, "O 2p": 4, "the rest": 9}, "shares_of_the_highest_filled_state_percent": {"O 2p": 91, "Y 4d": 5, "F 2p": 2, "the rest": 2}, "shares_of_the_lowest_empty_state_percent": {"Y 4d": 34, "O 2p": 2, "F 2p": 1, "the rest": 64}}, "ground_state": {"method": "r²SCAN", "program": "our DFT code", "energy_above_hull_meV_per_atom": 13, "magnetic_order": "none"}, "run_times": {"this_property": ["Our DFT code, r²SCAN single point with density of states (76 atoms, 75 k-points, 300-point k-mesh for the density of states): 11 min on 16 vCPUs (AMD EPYC)."]}}